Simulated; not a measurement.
{"formula": "Fe2Rh9Ir", "space_group": "P4/mmm", "property": "plasma frequency and Fermi velocity", "method": {"name": "r²SCAN", "program": "The DFT code and BoltzTraP2 26.3.1", "known_error": "In our tests on 28 metals, its plasma frequencies missed the measured ones by 13% in the median and were mostly too high, most of all in the magnets Fe and FeSn, at 1.7 and 2.6 times the measured."}, "notes": ["BoltzTraP2 interpolated the bands from 767 irreducible k-points. The sums over the Fermi surface are at 300 K, without spin–orbit coupling. The plasma frequency is Drude's, unscreened. All electrons are taken to have one mean free path λ, which isn't calculated. Correlations that make electrons heavier are left out.", "These are the figures of the magnetic order that is given, and can change much with that order.", "The remaining notes are on the crystal's structure and ground state.", "r²SCAN puts the magnetic metals Cr, Fe and Co too low in energy beside many of their compounds, so one that has been made can seem unstable, most of all where that element is among its competing phases.", "r²SCAN can give a metal moments that are too large, or that the real one lacks, and can choose the wrong order."], "structure": {"cell": {"a": 3.791, "c": 11.36}, "sites": [["Fe", "2g", 0, 0, 0.338], ["Rh", "1c", 0.5, 0.5, 0], ["Rh", "2e", 0, 0.5, 0.5], ["Rh", "2h", 0.5, 0.5, 0.3339], ["Rh", "4i", 0, 0.5, 0.1671], ["Ir", "1a", 0, 0, 0]], "relaxed_in": "r²SCAN", "starting_structure": "a calculated one from the Alexandria database"}, "values": {"plasma_frequency_eV": 4.45, "rms_fermi_velocity_1e5_m_per_s": 3.23, "resistivity_times_mean_free_path_1e-16_ohm_m2": 8.9, "lowest_plasma_frequency_eV": 2.98, "highest_plasma_frequency_eV": 5.02, "resistivity_times_mean_free_path_along_best_axis_1e-16_ohm_m2": 7.17, "resistivity_times_mean_free_path_along_worst_axis_1e-16_ohm_m2": 17.2}, "ground_state": {"method": "r²SCAN", "program": "dft", "energy_above_hull_meV_per_atom": 25, "magnetic_order": "antiferromagnetic"}, "notes_on_the_results": {"notes": ["The plasma frequency is 5.02 eV in the ab plane and 2.98 along c, with a root mean square of 4.45. On their own k-mesh, these sums have 0.99 states per eV and atom at the Fermi level.", "The resistivity times λ is 7.17 × 10⁻¹⁶ Ω m² in the ab plane and 17.2 along c, with a harmonic mean of 8.90."]}, "run_times": {"this_property": ["r²SCAN single point with band energies, 8 runs (12 atoms, 486 k-points, spin-polarised): from 22 s (bands at 56 k-points) to 87 s (bands at 320 k-points) on 16 vCPUs, summing to 7.8 min.", "BoltzTraP2, band interpolation and Boltzmann transport, 4 runs (12 atoms): from 7 s (28 bands, 56 irreducible k-points) to 12 s (30 bands, 767 irreducible k-points) on 4 vCPUs (Intel Xeon), summing to 36 s.", "Together these used 2.1 vCPU-hours."]}}